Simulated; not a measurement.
{"formula": "Ag2BO2F", "space_group": "Cmcm", "property": "large polarons", "method": {"name": "r²SCAN, by Fröhlich's model and Feynman's solution of it, from the band masses, the Born charges and the vibrations at Γ", "program": "dft", "known_error": "In our tests on six simple semiconductors and halides, the electrons' coupling lay within 20% of the value that follows from measurements in five (listed by Devreese, arXiv:cond-mat/0004497) and was half of it in CuCl (whose measured phonon we took from memory), and holes, edges of d or f bands and compounds of Pb, Bi or Po weren't tested."}, "notes": ["Masses are in electron masses, at the polar phonons' energy from each band edge, and α is the Fröhlich coupling. The model leaves out short-range forces, which can trap a carrier whatever its α.", "The remaining notes are on the crystal's structure and ground state.", "r²SCAN puts Cu's and Ag's filled d levels too high, so such a compound's gap is typically 0.8 to 1.5 eV too narrow, and can close."], "caution": "Some of these results are doubtful; see the notes after them.", "structure": {"cell": {"a": 10.316, "b": 6.307, "c": 5.518}, "sites": [["Ag", "8g", 0.2232, 0.072, 0.25], ["B", "4c", 0, 0.6919, 0.25], ["O", "8g", 0.1169, 0.7857, 0.25], ["F", "4c", 0, 0.4723, 0.25]], "relaxed_in": "r²SCAN", "starting_structure": "a calculated one from the Alexandria database"}, "values": {"electron_frohlich_coupling": 3.51, "electron_polaron_binding_meV": 97, "electron_polaron_mass_m_e": 1.6, "hole_frohlich_coupling": 10.4, "hole_polaron_binding_meV": null, "hole_polaron_mass_m_e": null, "mean_longitudinal_polar_phonon_meV": 27}, "ground_state": {"method": "r²SCAN", "program": "dft", "energy_above_hull_meV_per_atom": 89, "magnetic_order": "none"}, "notes_on_the_results": {"notes": ["ε∞ is 3.42 and ε₀ is 7.47, and 1/ε∞ − 1/ε₀, as a mean over directions, is 0.151. The longitudinal polar modes that screen most lie between 9 and 179 meV. One mean stands for them only roughly.", "Electrons, at Γ: the conductivity mass is 0.75, and α uses ⟨√m⟩² = 0.78. Summed over the polar modes, α is 3.51, and with a mean phonon of 26 meV the length √(ħ/2mω) is 13.6 Å. The polaron is bound by 97.2 meV, and its mass is 1.6.", "Holes, at Γ: the conductivity mass is 6.5, and α uses ⟨√m⟩² = 6.9. Summed over the polar modes, α is 10.42, and with a mean phonon of 26 meV the length √(ħ/2mω) is 4.6 Å. The polaron is bound by 380 meV, and its mass is 940. The polaron's binding and mass count as no value, since so strongly coupled a carrier may well trap itself and hop, which a large polaron's model doesn't describe.", "The lowest vibration at Γ, at 3i cm⁻¹, is too near zero to tell whether the crystal would distort."]}, "run_times": {"this_property": ["r²SCAN DFPT Γ-point phonons, permittivity and Born charges with their ground state (12 atoms, 96 k-points, 384-point k-mesh for the field's response in a reduced basis): 6.7 min on 16 vCPUs (AMD EPYC).", "r²SCAN single point with band energies (12 atoms, 60 k-points, bands at 56 k-points): 9 s on 4 vCPUs (AMD EPYC).", "Together these used 1.8 vCPU-hours."]}}